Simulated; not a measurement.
{"formula": "BaSnSiS4", "space_group": "P2_1/m", "property": "electric field gradients and quadrupole couplings", "method": {"name": "r²SCAN+rVV10", "program": "dft", "known_error": "In our tests on 74 crystals, 83 quadrupole couplings of various elements lay typically 10% from the measured ones, and within 25% four times in five, though small ones can be far off."}, "notes": ["The gradients are for atoms at rest. Vzz is the tensor's principal value of largest size. A coupling is the size of eQVzz/h, for the isotope's tabulated quadrupole moment Q (Stone, IAEA, INDC(NDS)-0833, 2021). A site's number counts its element's sites in the structure's order.", "Spin–orbit coupling is left out, which can move the gradients at and beside Sn. In our tests it moved some heavy elements' by next to nothing, and Bi's in Bi₂Se₃ by over half.", "The remaining notes are on the crystal's structure and ground state.", "The gap in r²SCAN+rVV10 is typically 20 to 30% too narrow, by our tests."], "caution": "Some of these results are doubtful; see the notes after them.", "structure": {"cell": {"a": 6.291, "b": 6.634, "c": 9.07, "beta": 112.49}, "sites": [["Ba", "2e", 0.1706, 0.25, 0.4129], ["Sn", "2e", 0.3008, 0.25, 1.0103], ["Si", "2e", 0.7104, 0.25, 0.7886], ["S", "2e", 0.9416, 0.25, 0.6711], ["S", "2e", 0.8967, 0.25, 0.0423], ["S", "4f", 0.5007, 0.0086, 0.2766]], "relaxed_in": "r²SCAN+rVV10", "starting_structure": "a calculated one from the Alexandria database"}, "values": {"sites": {"Ba": {"Vzz_1e21_V_per_m2": 5.04, "asymmetry": 0.45, "isotope": "137Ba", "quadrupole_coupling_size_MHz": 28.7, "highest_NQR_line_MHz": 14.8}, "Sn": {"Vzz_1e21_V_per_m2": 11.6, "asymmetry": 0.82}, "Si": {"Vzz_1e21_V_per_m2": 1.06, "asymmetry": 0.11}, "S1": {"Vzz_1e21_V_per_m2": 9.11, "asymmetry": 0.05, "Vzz_axis": "towards a neighbouring Si", "isotope": "33S", "quadrupole_coupling_size_MHz": 15.3, "highest_NQR_line_MHz": 7.65}, "S2": {"Vzz_1e21_V_per_m2": -8.81, "asymmetry": 0.65, "Vzz_axis": "along b", "isotope": "33S", "quadrupole_coupling_size_MHz": 14.8, "highest_NQR_line_MHz": 7.9}, "S3": {"Vzz_1e21_V_per_m2": -7.9, "asymmetry": 0.98, "isotope": "33S", "quadrupole_coupling_size_MHz": 13.3, "highest_NQR_line_MHz": 7.62}}}, "ground_state": {"method": "r²SCAN+rVV10", "program": "dft", "energy_above_hull_meV_per_atom": 21, "magnetic_order": "none"}, "notes_on_the_results": {"notes": ["By Löwdin's projections, S1's p orbital along the axis of Vzz holds 1.38 electrons, and the two across it 1.68 each on average; S2's p orbital along the axis of Vzz holds 1.75 electrons, and the two across it 1.47 each on average; S3's p orbital along the axis of Vzz holds 1.71 electrons, and the two across it 1.48 each on average. These counts move charge from anions to cations, so they compare only between sites with like neighbours, and to about 0.03 electron. In our tests such counts followed large changes of a gradient, but not always those of about 10%.", "Where the asymmetry is near 1, Vzz's sign and axis say little."]}, "run_times": {"this_property": ["r²SCAN+rVV10 single point with electric field gradients (14 atoms, 120 k-points): 11 s on 16 vCPUs (AMD EPYC).", "r²SCAN+rVV10 single point (14 atoms, 120 k-points): 10 s on 16 vCPUs (AMD EPYC).", "Together these used 5.6 vCPU-minutes."]}}